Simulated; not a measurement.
{"formula": "SrPd2In5", "space_group": "Immm", "property": "Bader charges", "method": {"name": "r²SCAN, with Bader's analysis of the density", "program": "our DFT code", "known_error": "In our tests on over 100 crystals, our DFT code's and VASP's mean charges of an element differed by 0.01 e in the median, and by about 0.3 e at most, in perchlorates, where our DFT code's match a calculation with all the electrons."}, "notes": ["A Bader charge is not an oxidation state: in a salt it's usually smaller, and in an alloy it also counts how the atoms share the space.", "Our own script averages the atoms' charges, and gives any maximum of the density on a bond between two like atoms of a non-metal or metalloid to those atoms.", "Electrons between the atoms, as in an electride, count as an atom's unless the density has a maximum there."], "structure": {"cell": {"a": 4.378, "b": 7.998, "c": 10.794}, "sites": [["Sr", "2a", 0, 0, 0], ["Pd", "4j", 0.5, 0, 0.2569], ["In", "2d", 0.5, 0, 0.5], ["In", "8l", 0, 0.1945, 0.3478]], "relaxed_in": "r²SCAN", "starting_structure": "a calculated one from the Alexandria database"}, "values": {"mean_charges_e": {"Sr": 1.42, "Pd": -1.0, "In": 0.11}, "mean_basin_volumes_Å3": {"Sr": 21.4, "Pd": 24.0, "In": 23.9}}, "ground_state": {"method": "r²SCAN", "program": "our DFT code", "energy_above_hull_meV_per_atom": 23, "magnetic_order": "none"}, "run_times": {"this_property": ["Our DFT code, r²SCAN single point with Bader charges (8 atoms, 540 k-points): 17 s on 4 vCPUs (AMD EPYC)."]}}